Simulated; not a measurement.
{"material": "amorphous SiO₂/largely crystalline HfO₂ with an oxide layer of Ag, at 10.9×10¹⁴ cations/cm²", "family": "thinner and thicker dipole layers between amorphous silica and largely crystalline hafnia", "design": {"dopant": "Ag", "codopant": null, "share": 50, "cations": 12}, "added_cations_1e14_per_cm2": {"Ag": 10.88}, "method": "Learned potentials made this structure. NEP89 quenched the two films, and PET-MAD relaxed them, and then, with every mass set to 25 u, melted the middle of the stack at 5000 K, held it at 3200 K for 4.5 ps, cooled it to 1400 K in 9 ps and then to 100 K, and relaxed it. r²SCAN at 500 eV (PAW, Γ point, dipole correction) then relaxed it for up to 12 steps, towards 0.12 eV/Å. Atoms tagged 0 stayed where the potentials put them, and those tagged 2 moved as one body. The undoped stacks' and crystalline oxides' values were calculated beforehand in the DFT code, with the same PAW files. A threshold shift is the vacuum step of a blank, which is the same stack with a layer of HfO₂, less this stack's. The blank's layer has as many cations as this one. What HSE06 adds to the blank is taken from a blank with eight. No cell was tested for whether bonds still join the silica to the hafnia.", "check_against_measurements": "At this dose the method failed its check. With La, Al and Y, mean shifts from the blank were 0.37 V off, where predicting no shift gives 0.29, though the three came out in the measured order. From the stack with no layer, which wasn't the check's zero, they were 0.20 V off. The measured values were interpolated or scaled from other doses, and the other elements and quantities are unchecked at this one. No measured shift was compared for Ag.", "limits": "There is no silicon channel, gate metal or fixed charge, and the layer was put at the interface by hand. The potentials have no explicit long-range electrostatics. PET-MAD's energies favour large dipoles more than r²SCAN's do, so it probably exaggerates differences between layers. The slab's free faces can set its gap. The melt's height is fixed by an assumed volume for each oxide, which the added thickness mostly repeats.", "note": "This is one small glass. Its step scatters from glass to glass by 0.6 to 1.2 V, depending on the layer, so only the mean of many is a prediction. A state's shares are as the DFT code divides it among the atoms, and another division would give other shares.", "zero_of_the_shifts": "The blank only adds HfO₂ to HfO₂, which should shift nothing, yet its vacuum step lies 0.41 ± 0.05 V from that of the stack with no layer, for an unknown cause. So the zero of these shifts is unsure by about that much, and those from the blank were mostly more negative than the measured ones.", "threshold_shift_of_all_cells_V": {"mean": -1.134, "standard_error": 0.082, "cells": 111, "mean_from_the_stack_with_no_layer": -0.73}, "r2SCAN": {"vacuum_step_hafnia_less_silica_eV": 0.019, "slab_gap_eV": 1.683, "highest_filled_state_shares": {"O": 0.38, "Si": 0.01, "Hf": 0.01, "Ag": 0.59}, "lowest_empty_state_shares": {"O": 0.37, "Si": 0.03, "Hf": 0.04, "Ag": 0.55}, "threshold_shift_V": -1.584, "largest_force_left_eV_per_angstrom": 0.069, "dopants": {"Ag": {"effective_coordination_number": 2.56, "oxygen_bond_angstrom": 2.197, "share_of_its_oxygens_on_Si": 0.63, "share_of_its_oxygens_on_Hf": 0.37}}, "Si_O_Si_bridges": 44, "oxygens_on_one_Si": 8, "O_O_bonds": 0}, "structure_from_the_learned_potentials": {"cell_angstrom": [10.5, 10.5, 30.0], "elements": "O O O O O O Si O O O O O Si Si O O Si O O Si O O Si Si O O O Si O Si Si O O O O O Si O O O Si O O Si Si Si O Si Si Si Si Si O O Si Si O O O O O Si O O Si O O O O O O O Hf O Hf Hf O Hf Hf Hf O Hf O O O O O O O Hf Hf O Hf Hf O O O O Hf O O O Hf O O O O Hf O O O O O Hf O O O Hf Hf Hf O Hf O O O Hf Hf O O O O O O O O O O Hf Hf O O O Hf O O Ag Ag O O Ag Ag Ag O Ag Ag Ag O Ag Ag O Ag Ag", "tags": "110111010000111101000011111101010110011010100010111110011111100110000001211121212222122121212111212211212112111221112111122221221122122221211122111111111111111111", "positions_angstrom": [[9.138, 2.522, 11.761], [2.033, 9.339, 13.104], [5.738, 10.232, 6.527], [5.598, 2.91, 12.07], [10.374, 1.719, 18.96], [4.354, 1.121, 10.872], [6.43, 6.566, 7.755], [1.505, 5.208, 11.455], [1.25, 0.537, 7.64], [0.655, 1.933, 5.52], [3.642, 8.702, 6.965], [6.142, 5.999, 9.277], [5.134, 0.041, 14.257], [5.078, 6.696, 10.304], [10.064, 1.283, 9.315], [7.98, 8.757, 11.522], [0.728, 7.141, 8.156], [2.266, 1.952, 9.614], [9.621, 7.134, 5.61], [8.644, 1.46, 8.494], [10.139, 5.967, 7.914], [3.02, 0.403, 5.847], [5.991, 4.512, 12.183], [9.445, 8.278, 12.075], [6.1, 9.96, 12.964], [6.947, 7.535, 13.571], [9.77, 4.596, 10.238], [2.014, 4.268, 12.671], [0.461, 9.756, 5.414], [6.584, 8.514, 12.335], [0.999, 1.764, 8.677], [4.886, 5.454, 11.364], [2.16, 6.698, 7.504], [0.813, 6.987, 9.765], [7.417, 4.504, 11.362], [4.944, 6.432, 7.041], [1.363, 0.512, 6.024], [7.949, 2.638, 9.451], [8.774, 6.311, 15.216], [7.773, 0.113, 8.268], [3.265, 0.663, 9.795], [8.379, 9.39, 6.098], [0.649, 3.468, 13.189], [7.14, 9.61, 7.155], [4.124, 10.233, 6.905], [3.674, 7.267, 7.676], [4.128, 1.108, 13.478], [10.28, 2.947, 6.505], [0.192, 5.853, 10.754], [8.23, 7.706, 14.618], [1.362, 10.008, 11.832], [8.547, 3.6, 10.644], [3.015, 3.113, 12.185], [0.056, 8.493, 7.561], [9.87, 8.713, 6.108], [4.229, 2.059, 12.179], [0.008, 9.236, 11.372], [0.866, 1.043, 12.194], [6.075, 4.837, 13.738], [9.755, 6.703, 11.778], [9.412, 8.408, 13.693], [9.252, 5.818, 6.557], [8.962, 2.128, 7.043], [5.526, 7.936, 11.264], [10.319, 2.084, 12.833], [9.746, 4.379, 5.914], [3.961, 7.389, 9.271], [6.796, 8.162, 7.818], [7.65, 5.815, 6.963], [4.055, 0.388, 8.398], [0.745, 3.134, 7.82], [2.323, 10.031, 10.486], [5.222, 6.7, 23.055], [10.474, 4.519, 18.891], [5.257, 0.426, 19.342], [8.727, 5.676, 19.324], [5.221, 2.816, 24.529], [6.964, 8.336, 20.429], [3.471, 4.112, 24.159], [1.776, 0.475, 19.061], [1.722, 2.816, 24.531], [6.973, 9.363, 24.156], [10.472, 0.333, 22.77], [6.971, 2.862, 22.574], [1.709, 9.474, 20.546], [5.224, 8.068, 24.526], [5.221, 0.008, 24.581], [1.738, 1.715, 20.806], [3.47, 2.861, 22.574], [1.689, 5.688, 19.34], [3.472, 9.362, 24.156], [8.742, 9.484, 20.709], [6.969, 4.112, 24.158], [10.476, 3.092, 20.429], [5.237, 9.496, 20.76], [3.291, 4.447, 18.777], [3.472, 0.334, 22.767], [1.711, 4.257, 20.766], [8.72, 6.698, 23.056], [10.475, 8.113, 22.57], [7.025, 6.977, 18.939], [8.703, 1.713, 20.936], [10.472, 9.36, 24.158], [9.546, 1.673, 14.165], [3.473, 5.585, 22.769], [7.057, 4.511, 18.849], [5.242, 1.718, 20.929], [1.721, 6.698, 23.054], [6.989, 1.727, 18.958], [5.186, 4.236, 20.537], [5.982, 0.961, 15.279], [8.722, 8.067, 24.527], [8.721, 0.009, 24.586], [6.959, 3.134, 20.41], [1.854, 0.854, 17.046], [8.728, 4.231, 20.738], [10.472, 2.86, 22.576], [8.691, 0.476, 19.342], [10.487, 8.364, 20.424], [3.452, 3.114, 20.433], [3.574, 9.77, 18.864], [5.223, 1.449, 23.056], [3.473, 8.111, 22.572], [1.721, 5.258, 24.582], [5.221, 5.258, 24.583], [5.218, 5.72, 19.09], [1.721, 1.448, 23.058], [8.723, 2.817, 24.531], [7.801, 8.695, 15.804], [5.113, 5.727, 17.044], [8.718, 5.258, 24.585], [6.97, 5.584, 22.769], [1.682, 6.964, 20.927], [6.975, 8.113, 22.571], [1.721, 8.066, 24.525], [6.974, 0.336, 22.768], [1.722, 0.008, 24.584], [3.48, 8.368, 20.41], [10.47, 4.112, 24.16], [6.965, 9.767, 18.9], [5.232, 6.972, 20.839], [8.731, 6.949, 20.912], [8.724, 1.45, 23.059], [10.469, 5.584, 22.771], [10.43, 9.747, 18.782], [2.945, 2.916, 16.977], [6.057, 3.034, 14.857], [3.392, 6.949, 18.979], [3.607, 1.75, 18.952], [9.855, 4.89, 14.198], [4.938, 7.731, 16.198], [7.436, 1.139, 12.336], [2.525, 5.192, 13.867], [2.214, 10.09, 15.248], [0.267, 1.376, 15.851], [9.374, 8.989, 17.146], [4.381, 9.308, 14.907], [2.424, 7.326, 13.567], [7.052, 5.507, 16.187], [10.463, 6.994, 18.919], [3.874, 5.167, 15.474], [8.147, 0.422, 15.442]]}, "structure_after_r2SCAN": {"cell_angstrom": [10.5, 10.5, 30.0], "elements": "O O O O O O Si O O O O O Si Si O O Si O O Si O O Si Si O O O Si O Si Si O O O O O Si O O O Si O O Si Si Si O Si Si Si Si Si O O Si Si O O O O O Si O O Si O O O O O O O Hf O Hf Hf O Hf Hf Hf O Hf O O O O O O O Hf Hf O Hf Hf O O O O Hf O O O Hf O O O O Hf O O O O O Hf O O O Hf Hf Hf O Hf O O O Hf Hf O O O O O O O O O O Hf Hf O O O Hf O O Ag Ag O O Ag Ag Ag O Ag Ag Ag O Ag Ag O Ag Ag", "tags": "110111010000111101000011111101010110011010100010111110011111100110000001211121212222122121212111212211212112111221112111122221221122122221211122111111111111111111", "positions_angstrom": [[9.246, 2.555, 11.686], [2.227, 9.349, 13.042], [5.738, 10.232, 6.527], [5.605, 2.941, 11.973], [10.385, 1.808, 18.817], [4.312, 1.081, 10.912], [6.43, 6.566, 7.755], [1.451, 5.137, 11.447], [1.25, 0.537, 7.64], [0.655, 1.933, 5.52], [3.642, 8.702, 6.965], [6.142, 5.999, 9.277], [5.244, 0.107, 14.234], [5.093, 6.724, 10.297], [10.067, 1.269, 9.298], [8.031, 8.769, 11.531], [0.728, 7.141, 8.156], [2.272, 1.942, 9.604], [9.621, 7.134, 5.61], [8.644, 1.46, 8.494], [10.139, 5.967, 7.914], [3.02, 0.403, 5.847], [6.0, 4.535, 12.152], [9.455, 8.235, 12.122], [6.095, 9.969, 12.926], [6.897, 7.518, 13.504], [9.745, 4.626, 10.159], [2.006, 4.245, 12.676], [0.461, 9.756, 5.414], [6.607, 8.554, 12.296], [0.999, 1.764, 8.677], [4.895, 5.497, 11.358], [2.16, 6.698, 7.504], [0.822, 6.974, 9.762], [7.444, 4.504, 11.359], [4.944, 6.432, 7.041], [1.363, 0.512, 6.024], [7.953, 2.645, 9.43], [8.64, 6.108, 15.074], [7.773, 0.113, 8.268], [3.26, 0.647, 9.794], [8.379, 9.39, 6.098], [0.711, 3.366, 13.24], [7.14, 9.61, 7.155], [4.124, 10.233, 6.905], [3.674, 7.267, 7.676], [4.229, 1.217, 13.53], [10.28, 2.947, 6.505], [0.176, 5.837, 10.739], [8.152, 7.555, 14.584], [1.434, 9.966, 11.811], [8.565, 3.604, 10.619], [3.042, 3.136, 12.162], [0.056, 8.493, 7.561], [9.87, 8.713, 6.108], [4.252, 2.083, 12.171], [0.074, 9.162, 11.473], [0.946, 1.009, 12.124], [6.039, 4.872, 13.701], [9.744, 6.67, 11.768], [9.378, 8.294, 13.741], [9.252, 5.818, 6.557], [8.962, 2.128, 7.043], [5.573, 7.992, 11.187], [10.369, 2.021, 12.758], [9.746, 4.379, 5.914], [3.961, 7.389, 9.271], [6.796, 8.162, 7.818], [7.65, 5.815, 6.963], [4.055, 0.388, 8.398], [0.745, 3.134, 7.82], [2.311, 9.984, 10.409], [5.231, 6.812, 22.888], [10.49, 4.607, 18.743], [5.262, 0.511, 19.177], [8.755, 5.762, 19.186], [5.231, 2.928, 24.362], [6.972, 8.429, 20.266], [3.481, 4.224, 23.992], [1.783, 0.565, 18.922], [1.731, 2.929, 24.364], [6.982, 9.476, 23.989], [10.481, 0.446, 22.603], [6.981, 2.975, 22.407], [1.718, 9.582, 20.402], [5.234, 8.181, 24.359], [5.231, 0.121, 24.414], [1.754, 1.823, 20.64], [3.479, 2.974, 22.407], [1.704, 5.773, 19.18], [3.481, 9.475, 23.989], [8.752, 9.588, 20.553], [6.979, 4.225, 23.992], [10.49, 3.188, 20.273], [5.248, 9.602, 20.594], [3.288, 4.535, 18.609], [3.481, 0.447, 22.6], [1.729, 4.36, 20.608], [8.729, 6.811, 22.89], [10.485, 8.225, 22.403], [7.033, 7.032, 18.812], [8.702, 1.82, 20.761], [10.482, 9.472, 23.99], [9.508, 1.505, 14.006], [3.482, 5.697, 22.602], [7.117, 4.548, 18.636], [5.259, 1.825, 20.753], [1.731, 6.811, 22.887], [7.0, 1.805, 18.78], [5.214, 4.336, 20.326], [6.256, 1.016, 15.122], [8.732, 8.18, 24.36], [8.731, 0.122, 24.418], [6.973, 3.207, 20.239], [1.832, 0.95, 16.909], [8.728, 4.331, 20.588], [10.482, 2.972, 22.41], [8.71, 0.559, 19.181], [10.5, 8.466, 20.274], [3.472, 3.209, 20.261], [3.574, 9.857, 18.711], [5.232, 1.562, 22.889], [3.482, 8.224, 22.405], [1.731, 5.37, 24.415], [5.231, 5.371, 24.416], [5.198, 5.835, 18.914], [1.731, 1.561, 22.891], [8.732, 2.93, 24.364], [7.731, 8.45, 15.842], [5.213, 5.805, 16.889], [8.728, 5.37, 24.418], [6.98, 5.697, 22.602], [1.685, 7.07, 20.75], [6.985, 8.225, 22.404], [1.731, 8.179, 24.358], [6.984, 0.449, 22.601], [1.732, 0.12, 24.417], [3.49, 8.468, 20.251], [10.48, 4.225, 23.993], [6.979, 9.84, 18.731], [5.23, 7.086, 20.674], [8.76, 7.064, 20.747], [8.733, 1.562, 22.892], [10.479, 5.697, 22.604], [10.439, 9.828, 18.636], [2.869, 3.031, 16.805], [6.189, 3.124, 14.866], [3.409, 7.04, 18.82], [3.616, 1.841, 18.785], [9.834, 4.703, 14.215], [5.05, 7.746, 16.033], [7.428, 1.476, 12.85], [2.5, 5.199, 13.85], [2.25, 10.078, 15.204], [0.22, 1.318, 15.701], [9.377, 8.708, 17.152], [4.472, 9.481, 15.021], [2.536, 7.33, 13.526], [7.407, 5.093, 16.494], [10.464, 7.091, 18.739], [3.949, 5.222, 15.366], [8.181, 0.218, 15.847]]}, "run_times": ["melt and quench of 2 cells with the learned potential PET-MAD, 64 runs (162 atoms): 2,714 to 6,648 s each on 4 vCPUs (AMD EPYC, Intel Xeon).", "r²SCAN relaxation, 126 runs (162 atoms): 126 to 1,139 s each on 16 vCPUs (AMD EPYC, Intel Xeon).", "HSE06 single point, 3 runs (162 atoms): 479 to 527 s each on 16 vCPUs (AMD EPYC)."]}